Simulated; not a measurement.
{"formula": "SrTiO3", "space_group": "R-3c", "property": "point defect", "of": {"defect": "Al on Ti's site"}, "method": {"name": "HSE06 supercell at one k-point, with the atoms held where r²SCAN left them after a search in PBEsol, and corrected for its size", "program": "VASP 6.6.1, with our DFT code for the band gap and the permittivities, and pydefect 0.10.1 for the correction", "known_error": "Only two deep acceptors' levels were checked, which were 0.06 and 0.13 eV deeper than measured."}, "notes": ["Charges from +1 to −1 were calculated, in a supercell of 60 atoms whose images lie 9.6 Å apart. There, at one mean-value k-point, away from Γ, VASP relaxed nine defect structures with PBEsol, and then, with r²SCAN, the best at each charge that the defect held. A relaxation stops, often at its first step in the second functional, once it is predicted to gain under 4 meV more in the first or 8 meV in the second, and that gain is counted. One that runs out of steps may have up to 50 meV left. The size correction (after Kumagai and Oba) uses a static permittivity taken as over 200. In our DFT code's perturbation theory with r²SCAN a polar vibration is imaginary, at 92i cm⁻¹, so the crystal has no static permittivity of its own, and that vibration is taken as real and very soft.", "This Al has no valence electron left to give once the defect's charge is −1, so at +1 the further holes are on the host's atoms. Only the nearest neighbours are listed, so longer bonds may be left out.", "In such a compound of Ti, HSE06's gap may be too wide as well as too narrow, and the levels' depths err with it.", "The remaining notes are on the crystal's structure and ground state.", "The gap in r²SCAN is typically 20 to 30% too narrow, by our tests."], "caution": "Some of these results are doubtful; see the notes after them.", "values": {"host_band_gap_eV": 3.4, "stable_charges": null, "transition_levels": [{"charges": "+1/-1", "above_valence_band_eV": null, "below_conduction_band_eV": null}]}, "structure": {"cell": {"a": 5.526, "c": 13.518}, "sites": [["Sr", "6a", 0, 0, 0.25], ["Ti", "6b", 0, 0, 0], ["O", "18e", 0.4815, 0, 0.25]], "relaxed_in": "r²SCAN", "starting_structure": "a calculated one from the Open Quantum Materials Database"}, "ground_state": {"method": "r²SCAN", "program": "our DFT code", "energy_above_hull_meV_per_atom": 0, "magnetic_order": "none"}, "notes_on_the_results": {"notes": ["By its imaginary polar vibration the perfect crystal would distort at 0 K, and these numbers are for the undistorted form.", "VASP then ran HSE06 on three of the defect's structures and on the perfect cell, with the atoms held. Those are the states that were stable in r²SCAN or might become so, and the hybrid hasn't tested any other charge. The valence-band top is the perfect cell's highest level, moved by r²SCAN's step from its k-point to the true top, and the gap of 3.4 eV is HSE06's by our DFT code.", "The study in r²SCAN has these doubts. At a charge of +1, but for the move of the valence-band top to HSE06's, holes are bound hardly more deeply than in the perfect crystal, if at all, and may lie on the host. So that charge isn't counted. Whether a charge more positive than −1 is stable isn't known, since that turns on an energy that this method can't give. The hybrid ran only on its structures, so a level beside a charge of +1 isn't settled here either.", "As the Fermi level rises through the gap, the defect's charge seems to go from +1 to −1. (+1/−1) isn't settled, and came out 0.59 eV above the valence-band top and 2.81 eV below the conduction-band bottom. It takes more than one electron at once (negative U), and there the charge 0 lies 0.28 eV higher.", "Counting from the valence-band top, the study from r²SCAN's energies, in the same gap, has (+1/−1) at 0.42 eV. Not all of that study's levels are settled.", "At a charge of −1, it has 6 O at 1.93 Å, where Ti had 6 O at 1.96 Å. At a charge of +1, it has 6 O at 1.79 to 1.95 Å, where Ti had 6 O at 1.96 Å, and one O atom has moved 1.0 Å off its site, and two O have formed a bond of 1.54 Å.", "At a charge of +1, HSE06 leaves a force of 0.8 eV/Å, net of any in the perfect cell, on an atom, so that state might gain up to some tenths of an eV by relaxing."]}, "run_times": {"this_property": ["Our DFT code, r²SCAN single point, 2 runs (10 atoms): 6 s (4×4×4 k-mesh) and 6 s (7×7×7 k-mesh) on 4 vCPUs (AMD EPYC).", "Our DFT code, HSE06 single point (10 atoms, 4×4×4 k-mesh): 10 s on 16 vCPUs (AMD EPYC).", "Our DFT code, r²SCAN single point with band energies (10 atoms, 243 k-points, bands at 4 k-points): 7 s on 4 vCPUs (AMD EPYC).", "Our DFT code, r²SCAN DFPT Γ-point phonons, permittivity and Born charges with their ground state (10 atoms, 5×5×5 k-mesh, further k-points of its own for the field's response): 19 s on 16 vCPUs (AMD EPYC).", "pydefect, finite-size charge corrections, 16 runs: 2 to 4 s each on 4 vCPUs, summing to 44 s.", "Its runs, timed or not, include those on the perfect crystal, and the semilocal search for the defect's structures."]}}